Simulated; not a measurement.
{"formula": "Mn2Al13", "space_group": "P-1", "property": "surface energy and work function", "of": {"face": "(0 0 1)", "termination": "Al, with Al at 0.71 Å and Al at 0.83 Å beneath it as cut"}, "method": {"name": "r²SCAN on a slab", "program": "dft"}, "notes": ["The cut breaks 42.6 Al–Al (2.56 to 3.22 Å) bonds per nm², for the two new faces together.", "The slab is bare and stoichiometric. A learned potential (PET-OMat) chose its cut and starting positions, from which r²SCAN relaxed it.", "The remaining notes are on the crystal's structure and ground state.", "r²SCAN can give a metal moments that are too large, or that the real one lacks, and can choose the wrong order."], "caution": "Some of these results are doubtful; see the notes after them.", "structure": {"cell": {"a": 4.904, "b": 6.895, "c": 7.454, "alpha": 73.02, "beta": 88.75, "gamma": 76.1}, "sites": [["Mn", "2i", 0.1771, 0.3201, 0.9459], ["Al", "1a", 0, 0, 0], ["Al", "2i", 0.0292, 0.7169, 0.3533], ["Al", "2i", 0.1651, 0.3323, 0.2803], ["Al", "2i", 0.2807, 0.9121, 0.5468], ["Al", "2i", 0.3167, 0.6705, 0.9355], ["Al", "2i", 0.4018, 0.4756, 0.6631], ["Al", "2i", 0.4822, 0.9668, 0.1871]], "relaxed_in": "r²SCAN", "starting_structure": "a calculated one from the Alexandria database", "slab": {"atoms": 60, "thickness_A": 14.2, "surface_cell": {"a": 6.9, "b": 9.81, "gamma": 76.1}}}, "values": {"surface_energy_J_per_m2": null, "work_function_eV": null}, "ground_state": {"method": "r²SCAN", "program": "dft", "energy_above_hull_meV_per_atom": 62, "magnetic_order": "antiferromagnetic"}, "notes_on_the_results": {"notes": ["More than 3.5 Å below the face, neighbouring atoms move 0.5 Å against each other as the slab relaxes, so it may no longer be a piece of this crystal. So its figures are unreliable, and none is given as a value."], "on_the_method": {"known_error": "None applies, since it gives no value."}}, "run_times": {"this_property": ["The learned potential PET-OMat, first guess at the structure, which DFT may not use (30 atoms): 14 s on 4 vCPUs (AMD EPYC).", "The learned potential PET-OMat, screening and relaxations of candidate slabs, 5 runs: from 77 s (at most 96 atoms, 1 face) to 7.9 min (at most 200 atoms, 4 faces) on 16 vCPUs (AMD EPYC), summing to 19 min.", "r²SCAN relaxation in a fixed cell (60 atoms, 24 k-points, spin-polarised, cell with vacuum, 7 steps): 75 s on 16 vCPUs (AMD EPYC).", "r²SCAN single point, 4 runs (spin-polarised): from 67 s (30 atoms, 462 k-points) to 2.2 min (60 atoms, 48 k-points, cell with vacuum) on 16 vCPUs, summing to 6.9 min.", "r²SCAN relaxation in a fixed cell, 2 runs (60 atoms, spin-polarised, cell with vacuum): 84 s (20 k-points, 6 steps) and 86 s (16 k-points, 7 steps) on 16 vCPUs (AMD EPYC).", "r²SCAN single point, 2 runs (60 atoms, spin-polarised, cell with vacuum): 60 s (36 k-points) and 77 s (42 k-points) on 16 vCPUs (AMD EPYC).", "Together these used 8.7 vCPU-hours.", "These runs were for 3 cuts of its faces together."]}}